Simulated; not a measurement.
{"film": "amorphous Ga–Zn oxide (Ga:Zn = 1:2)", "defect": "an oxygen vacancy", "method": "Plane-wave PAW DFT in VASP 6.6.1, with the potentials In_d, Ga_d_GW, Zn, O and H, at 450 eV, in a periodic amorphous cell of about 72 metal atoms, made self-consistent at the one k-point (¼, ¼, ¼). Each run begins with a rough one in PBEsol, which in a charged cell gives a BRMIX warning, as it starts from neutral atoms. Every run is a single point at a structure that r²SCAN relaxed in our DFT code, in a cell that a learned potential had quenched. A defect's structure is a minimum from a search about one site. It needn't be the lowest there, nor its charge the stable one. The cell has one defect for about 100 O, and a uniform background cancels any charge. Its O are matched to the perfect film's by the least movement, which also names any vacant site, and a distance from the defect is from the nearest of that site and its H. r²SCAN and LAK are meta-GGAs, and HSE06 is a screened hybrid. A shift is a core electron's binding energy, as XPS sees it, less its element's mean in the perfect cell. An initial-state shift has no hole, and is that of the depth of r²SCAN's 1s level, for the metals too. A shift with the hole comes from the cost in total energy of taking an electron from one atom's O 1s, In 3d, Ga 2p or Zn 2p shell and out of the cell, while the valence electrons relax, without spin, and the atoms and the other core electrons are held. That cost less the 1s level's depth is set against its mean over eight O, or two atoms of that metal, drawn at random from the perfect cell, and the difference is added to the initial-state shift. A defect's cell is aligned with the perfect one on the levels of the half of the atoms that lie furthest from the defect. The atoms described are any hydroxyl's O, the nearest metal to any H on metal and, where electrons are trapped, the nearby metal or pair of metals whose spheres gain most s electrons in r²SCAN. Beside an H, those must also match the metals that hold the electrons in our DFT code. If that leaves no O or no metal, the most changed one is added, which is that within 4 Å whose 1s level the defect moves most, up or down. In, Ga and Zn count as bonded to O within 2.65, 2.35 and 2.5 Å, and to H within 2.45, 2.2 and 2.25, and H to O within 1.3.", "film's_making": "The film is modelled by 7 cubic, periodic and stoichiometric cells of 156 atoms, with no surface and no hydrogen of their own. A learned potential cooled each from a melt, at 30 K/ps from 1,900 to 700 K, at no pressure. Most compositions were cooled more slowly, but those like this one then tend to crystallise. 1 more of this film's cells was dropped for beginning to crystallise. r²SCAN relaxed the cells to zero pressure, though a cube keeps a shear stress of about 1 GPa, and aged them: it put a vacancy (neutral, and +2) or a proton at each O, or a hydride beside each metal atom, relaxed, undid that and relaxed again, and kept any form that was over 0.04 eV lower with no O–O or metal–metal bond. A wider search can still find lower ones. A sputtered or ALD film isn't made so, and its structure may differ.", "known_errors": "An initial-state shift can have the wrong sign beside a defect: in our first 450 or so defects, r²SCAN's hole added 0.4 to 1.0 eV at a hydroxyl, and took 0.3 to 1.0 eV from a metal with trapped electrons, 0.2 ± 0.1 from a hydride's metal and 0.1 ± 0.2 from an O beside a vacancy. Beside a charged defect that was alone, with no free carriers, the shifts would be roughly 0.2 eV higher for each positive charge and lower for each negative one, which can be 100% of them, and that isn't added. The few drawn atoms leave the zero of the shifts with a hole unsure by about 0.04 eV, or 8% of a shift of 0.5 eV. In five defects' cells, a cutoff of 600 eV or four k-points moved r²SCAN's shifts by at most 0.01 eV, or 2% of their mean size. Between gases, such shifts were within about 5% of those of PySCF with all electrons, though each metal had only two or three gases. No larger cell was tried, and no second code has repeated a film.", "lab_check": "Against hydroxyls' measured O 1s shifts in eight crystalline hydroxides and oxyhydroxides, r²SCAN's were 14% (0.16 eV) off on average, mostly too small, which passes our bar of 25%. LAK's and HSE06's were 12% off. In amorphous InGaZnO₄, ZnGa₂O₄ and ZnAl₂O₄, seven separations of O 1s from a metal's line, less the same in that metal's own oxide, were 92% (0.23 eV) off in r²SCAN, which misses that bar, though the sources themselves scatter by 0.1 to 0.3 eV. The shifts of metal–metal bonds in GaSe and InSe had the right sign and were 33% too small, but are too few for a test. No shift at a vacancy or a hydride was checked.", "series": "XPS shifts: oxygen vacancies in amorphous Ga–Zn oxide (Ga:Zn = 1:2)", "cell": {"name": "cell 1, site 154", "atoms_with_no_defect": "Ga24 Zn48 O84", "side_Å": 12.56, "film's_density_g/cm³": 5.14}, "charge": "+2", "metals_about_the_vacant_site_in_the_perfect_film": "Zn4", "atoms_within_4_Å_of_the_defect_or_described_below,_by_their_numbers_in_this_cell,_xyz_in_Å": "the vacant site: 0.00 0.00 0.00; Zn 50: -1.68 0.75 1.22; O 146: -0.96 2.16 -0.25; Zn 35: 2.20 -0.65 1.21; O 101: 1.05 -2.32 0.62; O 95: -1.27 -0.60 2.47; Zn 25: 1.13 -2.38 -1.37; Ga 14: 0.59 3.04 0.29; Zn 34: -0.96 0.85 -2.93; O 141: 1.11 1.40 -2.78; O 119: -3.28 -0.15 0.44; O 83: 3.35 -0.26 -0.45; Zn 43: 2.74 1.20 -1.65; O 127: 0.54 2.75 2.08; O 121: -1.62 -3.19 0.49; O 89: 2.28 2.77 -0.48; O 133: 2.07 -1.35 -2.65; O 112: 1.55 -0.44 3.34; Zn 38: -2.47 -2.05 1.87; O 126: -2.84 0.18 -2.54; O 135: -0.43 -3.09 -2.23; Ga 10: -0.20 -3.55 1.69; O 99: 3.41 0.93 1.81; Ga 0: -0.23 -0.30 3.95", "about_this_form": ["A wider search in r²SCAN has since found a lower form at this site and charge."], "atoms": [{"line": "O 1s of atom 101", "is": "the most changed O within 4 Å", "neighbours_(and_how_many_O_each_metal_has)": "Zn at 1.97 Å (4 O), Zn at 1.99 Å (4 O), Ga at 2.06 Å (5 O), Zn at 2.11 Å (5 O)", "from_the_defect_Å": 2.62, "in_the_perfect_film": "Ga at 1.92 Å (5 O), Zn at 1.93 Å (4 O), Zn at 1.95 Å (4 O), Zn at 2.39 Å (5 O)", "moved_from_there_Å": 0.27, "initial-state_shift_in_r²SCAN_eV": 0.24, "of_which_the_change_from_the_perfect_film_eV": 0.6, "shift_with_the_hole_eV": {"r²SCAN": -0.04, "LAK": -0.04, "HSE06": -0.06}}, {"line": "Zn 2p of atom 34", "is": "the most changed metal within 4 Å", "neighbours": "O at 1.94, 1.97, 2.03 and 2.15 Å; nearest metal Zn at 2.72 Å", "from_the_defect_Å": 3.2, "in_the_perfect_film": "O at 1.94, 1.99, 2.00 and 2.16 Å; nearest metal Zn at 2.87 Å", "moved_from_there_Å": 1.4, "initial-state_shift_in_r²SCAN_eV": 0.12, "of_which_the_change_from_the_perfect_film_eV": -0.58, "shift_with_the_hole_eV": {"r²SCAN": 0.17, "LAK": 0.16, "HSE06": 0.19}}], "other_atoms_within_4_Å": {"columns": "the atom (and its neighbours), its distance from the defect in Å, its initial-state shift in r²SCAN, and the change in that from the perfect film, in eV", "rows": ["Zn 50 (4 O) 2.21 0.42 0.32", "O 146 (Ga2Zn) 2.38 0.62 0.09", "Zn 35 (5 O) 2.59 0.51 0.19", "O 95 (GaZn2) 2.85 0.01 0.33", "Zn 25 (4 O) 2.97 0.11 0.25", "Ga 14 (4 O) 3.11 0.37 -0.04", "O 141 (GaZn3) 3.30 0.00 -0.54", "O 119 (GaZn2) 3.32 0.16 0.16", "O 83 (GaZn3) 3.39 -0.06 0.08", "Zn 43 (4 O) 3.42 -0.10 -0.05", "O 127 (Ga2Zn) 3.49 -0.07 -0.16", "O 121 (Ga2Zn) 3.61 -0.26 -0.01", "O 89 (GaZn3) 3.62 0.65 -0.02", "O 133 (GaZn2) 3.62 -0.80 -0.04", "O 112 (Ga2Zn2) 3.71 0.45 -0.05", "Zn 38 (4 O) 3.72 -0.10 -0.02", "O 126 (GaZn3) 3.81 0.96 -0.08", "O 135 (Ga2Zn) 3.84 0.03 -0.01", "Ga 10 (5 O) 3.94 0.12 0.35", "O 99 (GaZn3) 3.97 -0.24 0.08", "Ga 0 (4 O) 3.97 -0.12 0.16"]}, "initial-state_shifts_in_r²SCAN_of_the_cell's_83_O": {"mean_change_from_the_perfect_film_of_the_14_within_4_Å_eV": 0.03, "greatest_eV": {"here": 0.96, "at_the_same_sites_in_the_perfect_film": 1.04}, "number_over_+0.8_eV": {"here": 3, "at_the_same_sites_in_the_perfect_film": 3}}, "rough_addition_to_the_shifts_beside_the_defect_if_it_were_alone,_with_no_background_or_free_carriers,_as_a_point_charge_in_the_film's_calculated_static_permittivity_eV": 0.5, "mean_seconds_for_one_hole_on_16_vCPUs,_with_the_last_two_starting_from_r²SCAN's_orbitals": {"the start in PBEsol": 208, "r²SCAN": 280, "LAK": 288, "HSE06": 2390}, "run_times": ["r²SCAN ground state, with core levels and field gradients, in VASP, 2 runs (155 to 156 atoms): 413 to 458 s each on 16 vCPUs (AMD EPYC).", "single points with a core hole in r²SCAN, then LAK, then HSE06, in VASP, 2 runs (155 atoms): 2,862 to 3,473 s each on 16 vCPUs (AMD EPYC, Intel Xeon).", "LAK ground state, with core levels and field gradients, in VASP (155 atoms): 413 s on 16 vCPUs (AMD EPYC).", "HSE06 ground state, with core levels and field gradients, in VASP (155 atoms): 2,104 s on 16 vCPUs (AMD EPYC)."]}